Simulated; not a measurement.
{"formula": "Y3ZrSb4", "space_group": "P2/c", "property": "plasma frequency and Fermi velocity", "method": {"name": "r²SCAN+rVV10", "program": "The DFT code and BoltzTraP2 26.3.1", "known_error": "In our tests on 28 metals, its plasma frequencies missed the measured ones by 13% in the median and were mostly too high, most of all in the magnets Fe and FeSn, at 1.7 and 2.6 times the measured."}, "notes": ["BoltzTraP2 interpolated the bands from 389 irreducible k-points. The sums over the Fermi surface are at 300 K, without spin–orbit coupling. The plasma frequency is Drude's, unscreened. All electrons are taken to have one mean free path λ, which isn't calculated. Correlations that make electrons heavier are left out."], "structure": {"cell": {"a": 7.458, "b": 8.597, "c": 7.434, "beta": 109.53}, "sites": [["Y", "2e", 0, 0.1247, 0.25], ["Y", "2e", 0, 0.6253, 0.25], ["Y", "2f", 0.5, 0.3747, 0.25], ["Zr", "2f", 0.5, 0.8761, 0.25], ["Sb", "4g", 0.2553, 0.3691, 0.5056], ["Sb", "4g", 0.2601, 0.1197, 0.9997]], "relaxed_in": "r²SCAN+rVV10", "starting_structure": "a calculated one from the Alexandria database"}, "values": {"plasma_frequency_eV": 3.42, "rms_fermi_velocity_1e5_m_per_s": 6.55, "resistivity_times_mean_free_path_1e-16_ohm_m2": 28.0, "lowest_plasma_frequency_eV": 3.35, "highest_plasma_frequency_eV": 3.53, "resistivity_times_mean_free_path_along_best_axis_1e-16_ohm_m2": 26.9, "resistivity_times_mean_free_path_along_worst_axis_1e-16_ohm_m2": 29.0}, "ground_state": {"method": "r²SCAN+rVV10", "program": "dft", "energy_above_hull_meV_per_atom": 36, "magnetic_order": "none"}, "notes_on_the_results": {"notes": ["The plasma frequency is 3.53 eV at 11° from [101], 3.38 along b and 3.35 at 11° from [10−1], with a root mean square of 3.42. On their own k-mesh, these sums have 0.29 states per eV and atom at the Fermi level.", "The resistivity times λ is 26.9 × 10⁻¹⁶ Ω m² at 11° from the normal to the ab plane, 28.2 at 11° from a and 29.0 along b, with a harmonic mean of 28.0."]}, "run_times": {"this_property": ["r²SCAN+rVV10 single point with band energies, 5 runs (16 atoms, 120 k-points): from 18 s (bands at 62 k-points) to 91 s (bands at 320 k-points) on 16 vCPUs (Intel Xeon), summing to 4.2 min.", "BoltzTraP2, band interpolation and Boltzmann transport, 3 runs (16 atoms, 6 bands): from 3 s (62 irreducible k-points) to 4 s (389 irreducible k-points) on 4 vCPUs (AMD EPYC), summing to 10 s.", "Together these used 69 vCPU-minutes."]}}